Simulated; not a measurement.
{"formula": "Ta6Mo5Cr", "space_group": "Immm", "property": "plasma frequency and Fermi velocity", "method": {"name": "r²SCAN", "program": "The DFT code and BoltzTraP2 26.3.1", "known_error": "In our tests on 28 metals, its plasma frequencies missed the measured ones by 13% in the median and were mostly too high, most of all in the magnets Fe and FeSn, at 1.7 and 2.6 times the measured."}, "notes": ["BoltzTraP2 interpolated the bands from 8004 irreducible k-points. The sums over the Fermi surface are at 300 K, without spin–orbit coupling, averaged over magnetic domains. The plasma frequency is Drude's, unscreened. All electrons are taken to have one mean free path λ, which isn't calculated. Correlations that make electrons heavier are left out.", "These are the figures of the magnetic order that is given, and can change much with that order.", "The remaining notes are on the crystal's structure and ground state.", "r²SCAN puts the magnetic metals Cr, Fe and Co too low in energy beside many of their compounds, so one that has been made can seem unstable, most of all where that element is among its competing phases.", "r²SCAN can give a metal moments that are too large, or that the real one lacks, and can choose the wrong order."], "structure": {"cell": {"a": 4.532, "b": 6.413, "c": 13.638}, "sites": [["Ta", "4g", 0, 0.2471, 0], ["Ta", "8l", 0, 0.2513, 0.3325], ["Mo", "2b", 0, 0.5, 0.5], ["Mo", "4i", 0, 0, 0.1674], ["Mo", "4j", 0.5, 0, 0.3374], ["Cr", "2c", 0.5, 0.5, 0]], "relaxed_in": "r²SCAN", "starting_structure": "a calculated one from the Alexandria database"}, "values": {"plasma_frequency_eV": 4.68, "rms_fermi_velocity_1e5_m_per_s": 5.11, "resistivity_times_mean_free_path_1e-16_ohm_m2": 12.3, "lowest_plasma_frequency_eV": 4.33, "highest_plasma_frequency_eV": 5.06, "resistivity_times_mean_free_path_along_best_axis_1e-16_ohm_m2": 10.9, "resistivity_times_mean_free_path_along_worst_axis_1e-16_ohm_m2": 14.2}, "ground_state": {"method": "r²SCAN", "program": "dft", "energy_above_hull_meV_per_atom": 24, "magnetic_order": "antiferromagnetic"}, "notes_on_the_results": {"notes": ["The plasma frequency is 5.06 eV along c, 4.63 along a and 4.33 along b, with a root mean square of 4.68. On their own k-mesh, these sums have 0.53 states per eV and atom at the Fermi level.", "The resistivity times λ is 10.9 × 10⁻¹⁶ Ω m² along c, 12.3 along a and 14.2 along b, with a harmonic mean of 12.3."]}, "run_times": {"this_property": ["r²SCAN single point with band energies, 54 runs (24 atoms, 288 k-points, spin-polarised): from 80 s (bands at 58 k-points) to 3.4 min (bands at 307 k-points) on 16 vCPUs (AMD EPYC), summing to 2.4 h.", "BoltzTraP2, band interpolation and Boltzmann transport, 5 runs (24 atoms, 30 bands): from 7 s (58 irreducible k-points) to 49 s (2,999 irreducible k-points) on 4 vCPUs (AMD EPYC), summing to 85 s.", "BoltzTraP2, band interpolation and Boltzmann transport (24 atoms, 30 bands, 8,004 irreducible k-points): 3.0 min on 32 vCPUs (AMD EPYC).", "Together these used 40 vCPU-hours."]}}